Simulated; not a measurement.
{"formula": "Mn5Co6Ru", "space_group": "Cmmm", "property": "magnetic ground state among collinear orders", "method": {"name": "r²SCAN", "program": "dft", "known_error": "On metals of V to Ni other than oxides and halides in our tests, it told rightly whether a magnet has a net moment or is an antiferromagnet in 82 of 96, made strong magnets' net moments 14% too large on average, and gave moments to 13 of 22 that have no magnetic order. Its competing phases and elements may have used any of our builds. Put on one zero, their energies agreed within 0.13 meV per atom in nine of ten, but about one magnetic run in fifty ended in another state."}, "notes": ["The moments are spins alone, and a site's is that within a sphere whose radius is about 0.4 of its atom's shortest bond.", "A label such as Mn1 counts that element's sites, in the structure's order.", "The polarisation is averaged over about 0.1 eV.", "Moments that are too large can reverse the polarisation's sign, as they do in iron.", "r²SCAN puts the magnetic metals Cr, Fe and Co too low in energy beside many of their compounds, so one that has been made can seem unstable, most of all where that element is among its competing phases.", "In our tests r²SCAN made most magnetic metals' net moments too large, a few by over half. A weak moment can be several times too large, and even a large one may not be real.", "r²SCAN's large moments on Mn made several metals' volumes over 5% too large in our tests."], "caution": "Some of these results are doubtful; see the notes after them.", "structure": {"cell": {"a": 4.07, "b": 12.197, "c": 5.745}, "sites": [["Mn", "2a", 0, 0, 0], ["Mn", "4i", 0, 0.3322, 0], ["Mn", "4j", 0, 0.3308, 0.5], ["Co", "4l", 0, 0.5, 0.2524], ["Co", "8n", 0, 0.1653, 0.2512], ["Ru", "2d", 0, 0, 0.5]], "relaxed_in": "r²SCAN", "starting_structure": "a calculated one from the Alexandria database"}, "values": {"magnetic_order": "ferromagnetic", "kind_of_order_is_decided_in_this_method": true, "net_moment_μB_per_formula_unit": 25.26, "magnetisation_T": 2.06, "site_moments_μB": {"Mn1": 3.2, "Mn2": 3.26, "Mn3": 3.22, "Co1": 1.6, "Co2": 1.39, "Ru": 1.03}, "spin_polarisation_at_fermi_level_percent": 79, "list_of_orders": [{"order": "parallel spins", "energy_meV_per_magnetic_atom": 0}, {"order": "spins opposed in none of the Co2–Ru pairs at 2.47 Å, none of the Co2–Mn1 pairs at 2.48 Å, 1/3 of the Co2–Mn3 pairs at 2.48 Å and none of the Co1–Ru pairs at 2.48 Å (1.3 μB on Ru)", "energy_meV_per_magnetic_atom": 57}, {"order": "spins opposed in none of the Co2–Ru pairs at 2.47 Å, all of the Co2–Mn1 pairs at 2.48 Å, none of the Co2–Mn3 pairs at 2.48 Å and none of the Co1–Ru pairs at 2.48 Å", "energy_meV_per_magnetic_atom": 58}, {"order": "spins opposed in all of the Co2–Ru pairs at 2.47 Å, all of the Co2–Mn1 pairs at 2.48 Å, 2/3 of the Co2–Mn3 pairs at 2.48 Å and none of the Co1–Ru pairs at 2.48 Å (0.4 μB on Ru)", "energy_meV_per_magnetic_atom": 233}]}, "ground_state": {"method": "r²SCAN", "program": "dft", "energy_above_hull_meV_per_atom": 54}, "notes_on_the_results": {"notes": ["By their coarse meshes of k-points, the list's energies can be several meV off.", "The crystal's relaxation moved far from the starting structure.", "The crystal's relaxation began in space group P2/m with 12 atoms in the primitive cell, and ended within 0.03 Å of the higher symmetry of space group Cmmm.", "This is the lowest state found from 43 collinear starts. The list's distances and energies, per Mn or Co atom, are from rougher runs with fewer k-points, on the structure relaxed from parallel spins. With the two compared states relaxed and with the full k-points, the best other state lies 40 meV per Mn or Co atom higher. The list leaves out further states, from +106 up.", "The best other state, which lay at +57 meV per Mn or Co atom in the rougher runs, has relaxed into a structure that differs from the ground state's by a strain of up to 3.2% and shifts of up to 0.05 Å. A start with parallel spins that is relaxed from there reaches no clearly lower form.", "The ground state leaves out spin–orbit coupling, which is strong on Ru, and can change or remove the moments, and with them the order and any gap."]}}